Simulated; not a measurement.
{"material": "amorphous Hf₇₁Ti₁₄Al₉Zr₆ oxide", "nominal_atomic_percent": {"Al": 3.05, "Hf": 24.03, "O": 66.16, "Ti": 4.74, "Zr": 2.03}, "how_its_cells_were_made": "The learned potential PET-MAD-S 1.6 cooled 6 melts of about 100 atoms (starting temperature 4000 to 4400 K) at 88 to 98 K/ps, with its pressure corrected to DFT's, to 45% of their starting temperature, and then to 300 K in a few ps. VASP, in r²SCAN+rVV10 without spin, then relaxed each glass's atoms and volume at 0 K. Springs kept the hot anions from pairing. So fast a quench leaves more disorder than a real glass has, and the composition may really crystallise or unmix.", "cell": "Number 1 of 6. One cell's values scatter about the glass's.", "atoms_in_the_cell": {"Al": 2, "Hf": 24, "O": 65, "Ti": 5, "Zr": 2}, "structure": {"method": "A learned potential's quench, last relaxed in r²SCAN+rVV10 by our DFT code.", "cubic_cell_side_angstrom": 10.577, "positions_angstrom": {"Al": [[4.72, 3.43, 4.11], [8.08, 4.59, 9.51]], "Hf": [[1.91, 10.0, 3.77], [0.4, 4.09, 10.02], [5.74, 6.51, 8.46], [9.4, 8.67, 4.65], [6.82, 9.43, 10.38], [8.58, 6.75, 1.14], [9.96, 5.16, 4.17], [10.09, 1.72, 2.33], [4.08, 1.26, 6.64], [6.72, 5.96, 4.18], [5.33, 1.97, 10.22], [10.21, 2.82, 7.22], [3.21, 6.39, 3.72], [3.98, 9.23, 8.52], [5.66, 0.21, 2.65], [3.55, 8.74, 1.45], [2.63, 1.91, 1.53], [10.52, 9.34, 1.03], [1.29, 10.55, 6.95], [7.56, 1.25, 5.1], [8.92, 6.4, 7.11], [1.66, 3.12, 4.56], [6.27, 3.59, 7.08], [5.39, 5.52, 1.15]], "O": [[8.73, 2.81, 1.14], [10.37, 9.76, 3.07], [4.71, 2.61, 8.26], [1.87, 10.21, 1.43], [10.38, 3.33, 3.46], [2.78, 8.39, 10.15], [9.37, 5.1, 0.16], [3.47, 2.96, 10.48], [10.33, 6.86, 5.41], [8.47, 8.78, 1.13], [5.91, 2.18, 3.51], [3.26, 3.0, 3.01], [8.32, 2.67, 6.44], [4.39, 1.06, 1.24], [0.88, 2.79, 0.94], [5.02, 10.06, 6.91], [8.3, 1.51, 3.24], [5.97, 1.77, 6.24], [8.15, 8.17, 9.25], [9.37, 8.49, 6.89], [7.0, 7.36, 6.99], [2.86, 0.52, 8.11], [3.9, 6.81, 1.73], [0.39, 6.77, 7.98], [4.72, 4.97, 7.5], [7.57, 7.88, 4.58], [2.6, 6.69, 5.67], [3.57, 2.96, 5.48], [6.81, 6.56, 2.2], [5.43, 8.15, 9.67], [8.34, 5.44, 5.44], [5.23, 0.06, 9.55], [5.59, 9.14, 1.48], [8.81, 10.4, 5.36], [5.96, 4.27, 5.24], [5.02, 7.18, 4.57], [7.88, 4.41, 3.17], [9.77, 0.57, 0.65], [0.97, 1.81, 6.02], [4.84, 5.01, 3.2], [9.56, 4.66, 8.29], [7.03, 5.84, 10.38], [1.48, 3.45, 8.36], [6.27, 10.25, 4.49], [9.5, 6.72, 2.93], [0.3, 4.2, 5.82], [0.15, 9.19, 9.48], [7.28, 5.16, 7.97], [5.94, 3.53, 1.14], [3.85, 10.08, 3.13], [1.67, 5.11, 3.76], [7.18, 2.94, 9.42], [0.2, 7.36, 0.54], [6.89, 0.91, 0.86], [2.28, 8.1, 3.07], [2.05, 8.68, 7.68], [0.87, 9.16, 5.39], [1.82, 5.58, 9.85], [1.37, 1.38, 3.27], [4.53, 7.68, 7.35], [10.14, 0.55, 7.7], [9.81, 2.49, 9.32], [2.81, 0.19, 5.43], [4.5, 5.52, 9.93], [7.95, 0.14, 9.16]], "Ti": [[1.27, 7.48, 6.43], [8.5, 1.62, 10.2], [7.3, 2.98, 2.3], [9.25, 9.48, 8.43], [1.23, 7.4, 9.57]], "Zr": [[3.33, 4.23, 8.83], [5.86, 8.54, 5.79]]}}, "density": {"method": "The volume that VASP's r²SCAN+rVV10 gave after the learned potential's quench.", "known_error": "It was 4% from the measured density (root mean square) in 45 oxide glasses and dense films.", "g_per_cm3": 8.14}, "thermal_conductivity": {"method": "Calculated by the harmonic theory of Allen and Feldman, in r²SCAN+rVV10 without spin, by our plane-wave PAW DFT code. That relaxed the cell's atoms again at its volume, to 0.003 eV/Å, and found its force constants by perturbation theory, at 500 eV and Γ. They were interpolated to 4×4×4 wavevectors, with the long-ranged forces of the Born charges. A mode's diffusivity sums its couplings to the others by the heat flux, and we gave that sum's delta function a Gaussian's standard deviation of 1.2 meV, which is four spacings of the lower half of the modes. The modes have Bose–Einstein statistics, and the structure is frozen at every temperature. Anharmonicity, the long free paths of sound waves, any electrons' heat and a film's interfaces are left out.", "known_error": "It usually reads low, and it failed its check on films. For about 55 bulk oxide glasses at room temperature, it gave a median 0.8 of the measured value, and 0.65 to 1.1 for eight in ten. About a quarter of those were measured as diffusivities, which we multiplied by our own heat capacities. For 19 oxide and nitride films the median was 0.8 too, but that range was 0.5 to 1.6, and it predicted the changes between one laboratory's films no better than assuming none. In–Zn and In–Ga–Zn oxides read 0.45 to 0.75, and no oxide of Hf or Zr could be checked. Other temperatures are nearly unchecked, and the cold values can be much lower still, as Si₃N₄'s was at 100 K.", "at_300_k_w_per_m_k": 0.862, "along_x_y_and_z_at_300_k_w_per_m_k": [0.898, 0.879, 0.808], "by_temperature_w_per_m_k": {"100 K": 0.393, "150 K": 0.561, "200 K": 0.693, "250 K": 0.791, "300 K": 0.862, "400 K": 0.951, "500 K": 1.0, "600 K": 1.03}}, "dielectric_response": {"method": "Perturbation theory in r²SCAN+rVV10 by our DFT code, on a shifted 2×2×2 mesh, with the ions' part from the harmonic modes at Γ. One soft mode can dominate that part in a cell.", "known_error": "These weren't themselves checked against measurements. In 356 oxide cells both constants were a median 2% above those of a method in VASP, whose static constant erred by about 25% against measured oxides. That one was 1.6 to 1.8 times too high for five of nine films with much La or Zr, and only 0.4 to 0.6 of the four highest measured constants, those of Nb₂O₅, SrTa₂O₆, LaLuO₃ and a bismuth borate.", "electronic_dielectric_constant": 4.48, "static_dielectric_constant": 18.7, "mean_born_charges_e": {"Al": 3.07, "Hf": 5.08, "O": -2.49, "Ti": 4.74, "Zr": 5.05}}, "run_times": ["r²SCAN+rVV10 relaxation, perturbation theory with a field and Allen–Feldman sums in our DFT code (98 atoms): 707 s on 16 vCPUs (AMD EPYC)."]}